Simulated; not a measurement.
{"formula": "BaAuSn4", "space_group": "Cmcm", "property": "Mössbauer parameters", "of": {"nucleus": "197Au"}, "method": {"name": "r²SCAN", "program": "dft", "known_error": "Those of linear gold(I) were 11 to 38% too small, and those of square-planar gold(III) up to 1.9 mm/s off, most of all where the measured one is near zero."}, "notes": ["Spin–orbit coupling is left out, which can move the gradients at and beside Au and Sn. In our tests it moved some heavy elements' by next to nothing, and Bi's in Bi₂Se₃ by over half.", "The line was fitted to shifts from −1.47 to +2.45 mm/s, so one outside that range may be further off.", "The remaining notes are on the crystal's structure and ground state.", "r²SCAN puts grey tin, the reference for Sn, about 0.1 eV per atom too far below white tin, the metal (against the real difference in Mehl et al., arXiv:2010.07168). So a metal's formation energy can be about 0.1 eV too high for each Sn atom, as our fit to measured intermetallics also finds, with a wide scatter. That changes its energy above the hull only where elemental Sn is a competing phase."], "caution": "The crystal's structure or ground state is in some doubt; see the notes after the results.", "structure": {"cell": {"a": 4.569, "b": 21.995, "c": 6.904}, "sites": [["Ba", "4c", 0, 0.392, 0.25], ["Au", "4c", 0, 0.6918, 0.25], ["Sn", "4a", 0, 0, 0], ["Sn", "4c", 0, 0.564, 0.25], ["Sn", "8f", 0, 0.1983, 0.0123]], "relaxed_in": "r²SCAN", "starting_structure": "a calculated one from the Alexandria database"}, "values": {"sites": {"Au": {"isomer_shift_mm_per_s": null, "quadrupole_splitting_mm_per_s": -0.63, "Vzz_1e21_V_per_m2": -5.81, "asymmetry": 0.33, "Vzz_axis": "along a"}}}, "ground_state": {"method": "r²SCAN", "program": "dft", "energy_above_hull_meV_per_atom": 128, "magnetic_order": "none"}, "notes_on_the_results": {"notes": ["The parameters are for atoms at rest. Velocities are for the γ ray of 77.3 keV. The splitting has the sign of eQVzz, for the ground level's tabulated quadrupole moment Q of +547 mb (Stone, IAEA, INDC(NDS)-0833, 2021).", "At Au the isomer shift comes out as +2.61 mm/s.", "By Löwdin's projections in the DFT code, Au's d orbitals hold 9.59 electrons, and dxy + dx²−y² − (dxz + dyz)/2 − dz² is +0.04, with z along the axis of Vzz. These counts move charge from anions to cations, so they compare only between sites with like neighbours, and to about 0.03 electron. A positive imbalance makes Vzz more positive, but uneven p orbitals, which aren't counted, often outweigh it.", "The isomer shift is against a source in Pt, from the density at the nucleus by a straight line that is fitted to the measured shifts of 12 sites. It misses those by nearly a fifth of their range, so the shift isn't given as a value.", "The remaining notes are on the crystal's structure and ground state.", "The crystal's relaxation moved far from the starting structure."]}, "run_times": {"this_property": ["r²SCAN single point with electric field gradients (12 atoms, 560 k-points): 2.8 min on 4 vCPUs (Intel Xeon).", "r²SCAN single point with electric field gradients on a coarser k-mesh as a check (12 atoms, 288 k-points): 83 s on 4 vCPUs (Intel Xeon).", "r²SCAN single point (12 atoms, 288 k-points): 37 s on 16 vCPUs (Intel Xeon).", "Together these used 27 vCPU-minutes."]}}